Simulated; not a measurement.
{"formula": "C12H17NO4", "space_group": "P-1", "property": "refractive index and optical absorption", "method": {"name": "r²SCAN+rVV10 by independent particles, moved to HSE06's gap, without excitons, local fields, phonons or spin–orbit coupling", "program": "dft", "known_error": "In our tests on three crystals of molecules or rare-gas atoms the refractive index was 6 to 9% too high, partly because their relaxed cells are denser than the measured ones."}, "notes": ["Local fields, which are strong in a molecule or a molecular ion, would lower the index most along its bonds, and can halve the birefringence, though they hardly changed a carbonate's.", "The onsets rest on HSE06's gap, which is too narrow in such crystals, and leave out excitons, which lower a real edge and so take back much of that error, or reverse it. In our two tests, that gap lay 0.3 and 0.4 eV above the measured edge of absorption.", "Coordinates of k are in the reciprocal axes of the conventional cell.", "The remaining notes are on the crystal's structure and ground state.", "In a crystal of molecules, the gap in r²SCAN+rVV10 was typically 35 to 45% narrower than by G₀W₀ in our tests."], "structure": {"cell": {"a": 5.345, "b": 9.916, "c": 11.035, "alpha": 94.27, "beta": 104.73, "gamma": 98.3}, "sites": [["C", "2i", 0.0993, 0.2761, 0.4012], ["C", "2i", 0.0937, -0.0004, 0.6967], ["C", "2i", 0.1067, 0.0765, 0.2636], ["C", "2i", 0.1003, 0.8014, 0.5601], ["C", "2i", 0.1187, 0.8853, 0.1223], ["C", "2i", 0.2035, 0.2142, 0.3141], ["C", "2i", 0.1896, 0.6987, 0.9772], ["C", "2i", 0.1951, 0.9383, 0.6076], ["C", "2i", 0.2645, 0.5045, 0.8361], ["C", "2i", 0.279, 0.8478, 0.0346], ["C", "2i", 0.3391, 0.6566, 0.8843], ["C", "2i", 0.4109, 0.4602, 0.7435], ["H", "2i", -0.0209, 0.6812, 0.929], ["H", "2i", 0.0889, 0.124, 0.9288], ["H", "2i", 0.0533, 0.4785, 0.7907], ["H", "2i", 0.1694, 0.3824, 0.4399], ["H", "2i", 0.1677, 0.1064, 0.7323], ["H", "2i", 0.1352, 0.8189, 0.1979], ["H", "2i", 0.2142, 0.6323, 0.053], ["H", "2i", 0.2634, 0.9156, 0.9602], ["H", "2i", 0.3051, 0.444, 0.9159], ["H", "2i", 0.3025, 0.7187, 0.8055], ["H", "2i", 0.3601, 0.2701, 0.2826], ["H", "2i", 0.3489, 0.9956, 0.5755], ["H", "2i", 0.3506, 0.5072, 0.6558], ["H", "2i", 0.3767, 0.5051, 0.2166], ["H", "2i", 0.4648, 0.2847, 0.6678], ["H", "2i", 0.4855, 0.8628, 0.0878], ["H", "2i", 0.4495, 0.3183, 0.0697], ["O", "2i", 0.1741, 0.6135, 0.4476], ["O", "2i", 0.2158, 0.0258, 0.1772], ["O", "2i", 0.3544, 0.3147, 0.7187], ["O", "2i", 0.3502, 0.8151, 0.4189], ["N", "2i", 0.2127, 0.739, 0.4702]], "relaxed_in": "r²SCAN+rVV10", "starting_structure": "a measured one from the Crystallography Open Database"}, "values": {"refractive_index_at_long_wavelengths": 1.77, "electronic_permittivity": 3.13, "refractive_index_at_589_nm": 1.85, "refractive_index_at_589_nm_by_polarisation": {"at 52° from a": 1.55, "at 36° from b": 1.82, "at 40° from c": 2.13}, "birefringence_at_long_wavelengths": 0.427, "birefringence_at_589_nm": 0.573, "abbe_number": 10, "onset_of_direct_absorption_at_1_per_μm_eV": 3.32, "onset_above_band_gap_eV": 0.01, "onset_of_direct_absorption_at_10_per_μm_eV": 3.35, "direct_absorption_at_589_nm_per_μm": 0, "efficiency_of_an_ideal_solar_cell_0.5_μm_thick_by_direct_absorption_percent": 2.1}, "ground_state": {"method": "r²SCAN+rVV10", "program": "dft", "energy_above_hull_meV_per_atom": 251, "magnetic_order": "none"}, "notes_on_the_results": {"notes": ["Every transition is moved up by 0.81 eV, which makes the least direct gap 3.32 eV, as in HSE06. That is also its band gap, to within 0.02 eV.", "The transition across r²SCAN+rVV10's least direct gap, at the zone-boundary point k = (−0.5, 0.5, 0.5), is weak: its Kane energy 2|p|²/m is 1.00 eV, as a mean over polarisations. The first transition at that point whose mean Kane energy is 1 eV or more lies 0.26 eV higher. But absorption is strong just above that gap, so the transition across the least direct gap doesn't describe the edge.", "Some polarisation reaches 1 per μm at 3.32 eV, and at 4.50 eV all of them do, a spread of 1.18 eV. The first polarisation lies at 34° from c and the last at 37° from b, 35° apart.", "Up to 10 eV, the mean ε₂, smoothed by 0.1 eV, has 5 peaks, of which the lowest in energy and the most prominent are 4.9 at 3.6 eV, 2.2 at 5.5 eV, 1.9 at 6.4 eV and 2.0 at 7.2 eV.", "The remaining notes are on the crystal's structure and ground state.", "Its volume ends 7% smaller than in the measured structure from which it began. The calculation leaves out thermal and zero-point expansion."]}, "run_times": {"this_property": ["HSE06 single point with band energies (68 atoms, 20 k-points, bands at 6 k-points): 45 s on 32 vCPUs (Intel Xeon).", "r²SCAN+rVV10 single point with independent-particle optics (68 atoms, 40 k-points, 20-point k-mesh for the optics, 241 bands, k·p interpolation between the k-points): 34 s on 16 vCPUs (AMD EPYC).", "r²SCAN+rVV10 single point with independent-particle optics (68 atoms, 40 k-points, 1 k-point for the optics, 91 empty bands): 26 s on 16 vCPUs (AMD EPYC).", "Together these used 40 vCPU-minutes."]}}